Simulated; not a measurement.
{"material": "Cd₀.₀₆₂₅Zn₀.₉₃₇₅O/Mg₀.₃₁₂₅Zn₀.₆₈₇₅O on GaN(0001)", "family": "junctions of wurtzite nitrides and oxides", "design": {"substrate": "GaN", "face": "0001", "first": "Cd0.0625Zn0.9375O", "second": "Mg0.3125Zn0.6875O"}, "junction": "Cd₀.₀₆₂₅Zn₀.₉₃₇₅O/Mg₀.₃₁₂₅Zn₀.₆₈₇₅O on GaN(0001)", "substrate": "GaN", "face": "0001", "method": "VASP. Each layer is strained to the substrate's lattice and relaxed in r²SCAN+rVV10. Its band edges are HSE06's, plus the shift that spin–orbit coupling gives the valence edge in r²SCAN. A superlattice of the two, relaxed in r²SCAN, lines them up. An alloy's conduction edge is the centre of its lowest unfolded valley.", "check_against_measurements": {"summary": "Against ten measured wurtzite junctions, all with GaN or ZnO as one side, changes in the barrier for holes were worse than predicting none. That comes from ScAlN on GaN, which missed a second-hand value (Jin et al., 2020, as quoted by Lonergan et al., 2026) by 0.79 eV. Our DFT code gives the same barrier within 0.01, and the cause is unchecked. Scandium was left out of these rules after that was seen. The other nine missed by 0.07 on average, where their measured barriers average only 0.11 and none is over 0.25, so they miss the bar too. Of four barriers for electrons, two came out at about half the measured value, and one at over twice it. Larger barriers are unchecked, and the gaps weren't scored.", "properties": {"barrier for electrons": {"bar": "missed, with only four measured junctions against the six needed, which were 0.18 eV off on barriers that average 0.33", "least_change_taken_as_resolved": "0.35 eV"}, "barrier for holes": {"bar": "missed, with an error in a change of 0.25 eV, or 0.09 without one junction with scandium, where predicting no change has 0.17 and the bar is half of that", "least_change_taken_as_resolved": "0.35 eV"}}, "failed": {"barrier for holes, counting one junction with scandium, which was then left out of the family": "an error in a change of 0.25 eV, against a bar of 0.09 and 0.17 for predicting no change"}}, "limits": "The atoms are at rest and the interfaces abrupt. Each layer is taken as coherent and uniform, whether or not it could be grown so. This method's gaps are mostly too small, by up to about 0.3 eV in cubic III–V compounds, 0.5 in cubic II–VI ones and 0.9 in ZnO, so it can close a narrow gap that is really open. On this polar face the layers' polarisation gives them fields. The barriers are the steps at the interfaces, without those. An alloy's small cell can split its top valence bands without any strain, which lifts its valence edge. The small cell also mixes the valleys, so the conduction edge can lie 0.3 eV above the cell's lowest level, and is then uncertain by about 0.1. The line-up is the mean over two cuts of the alloy's cell, of which the first is shown.", "definition": "A barrier is the step in energy that a carrier meets in passing from the first layer into the second, as the mean of the superlattice's two interfaces. For electrons it is the second layer's conduction edge less the first's, and for holes the first layer's valence edge less the second's.", "barriers_eV": {"HSE06": {"electrons": 0.591, "holes": 0.282}, "HSE06 with spin–orbit coupling": {"electrons": 0.591, "holes": 0.286}}, "alignment_as_calculated": "of type I, with both carriers in the first layer, though its smaller barrier is near enough to zero for the method's error to change the type", "fields_along_0001_in_the_superlattices_layers_MV_per_cm": [-2.3, 2.2], "first_layer": {"material": "Cd0.0625Zn0.9375O", "cell": "one special quasirandom structure of 32 atoms", "unstrained_a_by_Vegards_law_A": 3.251, "mean_strain_in_plane_percent": -2.12, "strain_along_growth_axis_percent": 2.14, "mean_tensile_stress_in_plane_GPa": -4.5, "mean_bond_lengths_A": {"Cd–O": 2.146, "Zn–O": 1.96}, "band_gap_eV": {"HSE06": 2.281, "HSE06 with spin–orbit coupling": 2.264}, "HSE06_valleys_above_conduction_edge_eV": {"Γ": [0.0], "U": [4.76, 4.76, 4.76], "M": [5.36, 5.36, 5.36], "K": [6.43]}, "r2SCAN_splitting_of_top_two_valence_bands_by_strain_and_the_cells_low_symmetry_eV": 0.027, "structure_before_relaxing": {"cell_A": [[6.364, 0.0, 0.0], [-3.182, 5.511, 0.0], [0.0, 0.0, 10.642]], "symbols": ["Cd", "O", "Zn", "O", "Zn", "O", "Zn", "O", "Zn", "O", "Zn", "O", "Zn", "O", "Zn", "O", "Zn", "O", "Zn", "O", "Zn", "O", "Zn", "O", "Zn", "O", "Zn", "O", "Zn", "O", "Zn", "O"], "positions_A": [[0.0, 1.837, 1.33], [0.0, 1.837, 3.326], [1.591, 0.919, 3.991], [1.591, 0.919, 0.665], [0.0, 1.837, 6.651], [0.0, 1.837, 8.647], [1.591, 0.919, 9.312], [1.591, 0.919, 5.986], [-1.591, 4.593, 1.33], [-1.591, 4.593, 3.326], [0.0, 3.674, 3.991], [0.0, 3.674, 0.665], [-1.591, 4.593, 6.651], [-1.591, 4.593, 8.647], [0.0, 3.674, 9.312], [0.0, 3.674, 5.986], [3.182, 1.837, 1.33], [3.182, 1.837, 3.326], [4.773, 0.919, 3.991], [4.773, 0.919, 0.665], [3.182, 1.837, 6.651], [3.182, 1.837, 8.647], [4.773, 0.919, 9.312], [4.773, 0.919, 5.986], [1.591, 4.593, 1.33], [1.591, 4.593, 3.326], [3.182, 3.674, 3.991], [3.182, 3.674, 0.665], [1.591, 4.593, 6.651], [1.591, 4.593, 8.647], [3.182, 3.674, 9.312], [3.182, 3.674, 5.986]]}, "structure_after_relaxing": {"cell_A": [[6.364, 0.0, 0.0], [-3.182, 5.511, 0.0], [0.0, 0.0, 10.73]], "symbols": ["Cd", "O", "Zn", "O", "Zn", "O", "Zn", "O", "Zn", "O", "Zn", "O", "Zn", "O", "Zn", "O", "Zn", "O", "Zn", "O", "Zn", "O", "Zn", "O", "Zn", "O", "Zn", "O", "Zn", "O", "Zn", "O"], "positions_A": [[0.0, 1.837, 1.463], [-0.0, 1.837, 3.608], [1.632, 0.895, 4.101], [1.687, 0.863, 0.563], [-0.0, 1.837, 6.7], [0.0, 1.837, 8.674], [1.597, 0.915, 9.35], [1.607, 0.91, 6.055], [-1.584, 4.597, 1.34], [-1.584, 4.597, 3.318], [-0.0, 3.722, 4.101], [-0.0, 3.785, 0.563], [-1.609, 4.582, 6.732], [-1.61, 4.582, 8.683], [-0.0, 3.681, 9.35], [0.0, 3.692, 6.055], [3.182, 1.829, 1.34], [3.182, 1.829, 3.318], [4.732, 0.895, 4.101], [4.677, 0.863, 0.563], [3.182, 1.858, 6.732], [3.182, 1.859, 8.683], [4.767, 0.915, 9.35], [4.757, 0.91, 6.055], [1.584, 4.597, 1.34], [1.584, 4.597, 3.318], [3.182, 3.674, 4.009], [3.182, 3.674, 0.668], [1.609, 4.582, 6.732], [1.61, 4.582, 8.684], [3.182, 3.674, 9.428], [3.182, 3.674, 5.976]]}}, "second_layer": {"material": "Mg0.3125Zn0.6875O", "cell": "one special quasirandom structure of 32 atoms", "unstrained_a_by_Vegards_law_A": 3.23, "mean_strain_in_plane_percent": -1.49, "strain_along_growth_axis_percent": 1.05, "mean_tensile_stress_in_plane_GPa": -4.2, "mean_bond_lengths_A": {"Mg–O": 1.946, "Zn–O": 1.962}, "band_gap_eV": {"HSE06": 3.155, "HSE06 with spin–orbit coupling": 3.141}, "HSE06_valleys_above_conduction_edge_eV": {"Γ": [0.0], "U": [4.47, 4.47, 4.47], "M": [5.21, 5.2, 5.2], "K": [5.91]}, "r2SCAN_splitting_of_top_two_valence_bands_by_strain_and_the_cells_low_symmetry_eV": 0.031, "structure_before_relaxing": {"cell_A": [[6.364, 0.0, 0.0], [-3.182, 5.511, 0.0], [0.0, 0.0, 10.512]], "symbols": ["Mg", "O", "Zn", "O", "Mg", "O", "Zn", "O", "Mg", "O", "Zn", "O", "Zn", "O", "Zn", "O", "Zn", "O", "Mg", "O", "Zn", "O", "Zn", "O", "Mg", "O", "Zn", "O", "Zn", "O", "Zn", "O"], "positions_A": [[0.0, 1.837, 1.314], [0.0, 1.837, 3.285], [1.591, 0.919, 3.942], [1.591, 0.919, 0.657], [0.0, 1.837, 6.57], [0.0, 1.837, 8.541], [1.591, 0.919, 9.198], [1.591, 0.919, 5.913], [-1.591, 4.593, 1.314], [-1.591, 4.593, 3.285], [0.0, 3.674, 3.942], [0.0, 3.674, 0.657], [-1.591, 4.593, 6.57], [-1.591, 4.593, 8.541], [0.0, 3.674, 9.198], [0.0, 3.674, 5.913], [3.182, 1.837, 1.314], [3.182, 1.837, 3.285], [4.773, 0.919, 3.942], [4.773, 0.919, 0.657], [3.182, 1.837, 6.57], [3.182, 1.837, 8.541], [4.773, 0.919, 9.198], [4.773, 0.919, 5.913], [1.591, 4.593, 1.314], [1.591, 4.593, 3.285], [3.182, 3.674, 3.942], [3.182, 3.674, 0.657], [1.591, 4.593, 6.57], [1.591, 4.593, 8.541], [3.182, 3.674, 9.198], [3.182, 3.674, 5.913]]}, "structure_after_relaxing": {"cell_A": [[6.364, 0.0, 0.0], [-3.182, 5.511, 0.0], [0.0, 0.0, 10.527]], "symbols": ["Mg", "O", "Zn", "O", "Mg", "O", "Zn", "O", "Mg", "O", "Zn", "O", "Zn", "O", "Zn", "O", "Zn", "O", "Mg", "O", "Zn", "O", "Zn", "O", "Mg", "O", "Zn", "O", "Zn", "O", "Zn", "O"], "positions_A": [[0.006, 1.848, 1.311], [-0.017, 1.83, 3.272], [1.585, 0.921, 3.951], [1.58, 0.912, 0.666], [0.0, 1.837, 6.589], [0.001, 1.837, 8.544], [1.592, 0.922, 9.231], [1.582, 0.925, 5.919], [-1.584, 4.588, 1.304], [-1.591, 4.591, 3.264], [0.006, 3.673, 3.955], [0.0, 3.674, 0.67], [-1.585, 4.596, 6.58], [-1.589, 4.593, 8.551], [-0.0, 3.669, 9.236], [0.004, 3.664, 5.922], [3.18, 1.838, 1.307], [3.186, 1.832, 3.283], [4.766, 0.914, 3.95], [4.788, 0.913, 0.675], [3.189, 1.827, 6.578], [3.184, 1.834, 8.547], [4.775, 0.924, 9.237], [4.789, 0.926, 5.904], [1.586, 4.585, 1.302], [1.587, 4.605, 3.261], [3.172, 3.677, 3.945], [3.184, 3.686, 0.663], [1.586, 4.604, 6.59], [1.591, 4.595, 8.558], [3.184, 3.669, 9.225], [3.18, 3.675, 5.915]]}}, "superlattice_before_relaxing": {"cell_A": [[6.364, 0.0, 0.0], [-3.182, 5.511, 0.0], [0.0, 0.0, 31.886]], "symbols": ["Cd", "O", "Zn", "O", "Zn", "O", "Zn", "O", "Zn", "O", "Zn", "O", "Zn", "O", "Zn", "O", "Zn", "O", "Zn", "O", "Zn", "O", "Zn", "O", "Zn", "O", "Zn", "O", "Zn", "O", "Zn", "O", "Cd", "O", "Zn", "O", "Zn", "O", "Zn", "O", "Zn", "O", "Zn", "O", "Zn", "O", "Zn", "O", "Mg", "O", "Zn", "O", "Mg", "O", "Zn", "O", "Mg", "O", "Zn", "O", "Zn", "O", "Zn", "O", "Zn", "O", "Mg", "O", "Zn", "O", "Zn", "O", "Mg", "O", "Zn", "O", "Zn", "O", "Zn", "O", "Mg", "O", "Zn", "O", "Mg", "O", "Zn", "O", "Zn", "O", "Mg", "O", "Mg", "O", "Zn", "O"], "positions_A": [[0.0, 1.837, 1.463], [-0.0, 1.837, 3.608], [1.632, 0.895, 4.101], [1.687, 0.863, 0.563], [-0.0, 1.837, 6.7], [0.0, 1.837, 8.674], [1.597, 0.915, 9.35], [1.607, 0.91, 6.055], [-1.584, 4.597, 1.34], [-1.584, 4.597, 3.318], [-0.0, 3.722, 4.101], [-0.0, 3.785, 0.563], [-1.609, 4.582, 6.732], [-1.61, 4.582, 8.683], [-0.0, 3.681, 9.35], [0.0, 3.692, 6.055], [3.182, 1.829, 1.34], [3.182, 1.829, 3.318], [4.732, 0.895, 4.101], [4.677, 0.863, 0.563], [3.182, 1.858, 6.732], [3.182, 1.859, 8.683], [4.767, 0.915, 9.35], [4.757, 0.91, 6.055], [1.584, 4.597, 1.34], [1.584, 4.597, 3.318], [3.182, 3.674, 4.009], [3.182, 3.674, 0.668], [1.609, 4.582, 6.732], [1.61, 4.582, 8.684], [3.182, 3.674, 9.428], [3.182, 3.674, 5.976], [0.0, 1.837, 12.193], [-0.0, 1.837, 14.339], [1.632, 0.895, 14.831], [1.687, 0.863, 11.294], [-1.584, 4.597, 12.071], [-1.584, 4.597, 14.048], [-0.0, 3.722, 14.831], [-0.0, 3.785, 11.294], [3.182, 1.829, 12.071], [3.182, 1.829, 14.048], [4.732, 0.895, 14.831], [4.677, 0.863, 11.294], [1.584, 4.597, 12.071], [1.584, 4.597, 14.048], [3.182, 3.674, 14.74], [3.182, 3.674, 11.398], [0.006, 1.848, 17.407], [-0.017, 1.83, 19.368], [1.585, 0.921, 20.047], [1.58, 0.912, 16.762], [0.0, 1.837, 22.685], [0.001, 1.837, 24.639], [1.592, 0.922, 25.327], [1.582, 0.925, 22.015], [-1.584, 4.588, 17.399], [-1.591, 4.591, 19.36], [0.006, 3.673, 20.051], [0.0, 3.674, 16.766], [-1.585, 4.596, 22.675], [-1.589, 4.593, 24.647], [-0.0, 3.669, 25.331], [0.004, 3.664, 22.018], [3.18, 1.838, 17.403], [3.186, 1.832, 19.378], [4.766, 0.914, 20.045], [4.788, 0.913, 16.77], [3.189, 1.827, 22.674], [3.184, 1.834, 24.643], [4.775, 0.924, 25.333], [4.789, 0.926, 22.0], [1.586, 4.585, 17.397], [1.587, 4.605, 19.357], [3.172, 3.677, 20.041], [3.184, 3.686, 16.758], [1.586, 4.604, 22.686], [1.591, 4.595, 24.654], [3.184, 3.669, 25.321], [3.18, 3.675, 22.011], [0.006, 1.848, 27.934], [-0.017, 1.83, 29.895], [1.585, 0.921, 30.574], [1.58, 0.912, 27.289], [-1.584, 4.588, 27.926], [-1.591, 4.591, 29.887], [0.006, 3.673, 30.578], [0.0, 3.674, 27.293], [3.18, 1.838, 27.93], [3.186, 1.832, 29.906], [4.766, 0.914, 30.573], [4.788, 0.913, 27.298], [1.586, 4.585, 27.924], [1.587, 4.605, 29.884], [3.172, 3.677, 30.568], [3.184, 3.686, 27.286]]}, "superlattice_after_relaxing": {"cell_A": [[6.364, 0.0, 0.0], [-3.182, 5.511, 0.0], [0.0, 0.0, 31.886]], "symbols": ["Cd", "O", "Zn", "O", "Zn", "O", "Zn", "O", "Zn", "O", "Zn", "O", "Zn", "O", "Zn", "O", "Zn", "O", "Zn", "O", "Zn", "O", "Zn", "O", "Zn", "O", "Zn", "O", "Zn", "O", "Zn", "O", "Cd", "O", "Zn", "O", "Zn", "O", "Zn", "O", "Zn", "O", "Zn", "O", "Zn", "O", "Zn", "O", "Mg", "O", "Zn", "O", "Mg", "O", "Zn", "O", "Mg", "O", "Zn", "O", "Zn", "O", "Zn", "O", "Zn", "O", "Mg", "O", "Zn", "O", "Zn", "O", "Mg", "O", "Zn", "O", "Zn", "O", "Zn", "O", "Mg", "O", "Zn", "O", "Mg", "O", "Zn", "O", "Zn", "O", "Mg", "O", "Mg", "O", "Zn", "O"], "positions_A": [[-0.004, 1.837, 1.483], [-0.002, 1.838, 3.63], [1.631, 0.895, 4.107], [1.686, 0.864, 0.594], [-0.001, 1.838, 6.709], [-0.0, 1.838, 8.689], [1.597, 0.915, 9.353], [1.604, 0.911, 6.068], [-1.591, 4.594, 1.354], [-1.588, 4.597, 3.337], [-0.003, 3.724, 4.108], [-0.0, 3.787, 0.594], [-1.609, 4.584, 6.736], [-1.611, 4.582, 8.694], [-0.0, 3.682, 9.353], [-0.002, 3.692, 6.068], [3.184, 1.832, 1.357], [3.18, 1.832, 3.339], [4.728, 0.896, 4.109], [4.676, 0.864, 0.587], [3.18, 1.858, 6.736], [3.181, 1.86, 8.694], [4.766, 0.915, 9.352], [4.757, 0.912, 6.069], [1.586, 4.6, 1.36], [1.584, 4.597, 3.341], [3.18, 3.675, 4.027], [3.178, 3.675, 0.679], [1.606, 4.584, 6.736], [1.609, 4.582, 8.693], [3.181, 3.675, 9.434], [3.18, 3.676, 5.995], [-0.001, 1.838, 12.196], [-0.0, 1.838, 14.348], [1.64, 0.898, 14.82], [1.686, 0.864, 11.303], [-1.585, 4.597, 12.072], [-1.586, 4.596, 14.054], [0.0, 3.726, 14.826], [0.0, 3.786, 11.303], [3.182, 1.831, 12.069], [3.185, 1.836, 14.052], [4.726, 0.897, 14.829], [4.677, 0.864, 11.302], [1.584, 4.598, 12.073], [1.587, 4.598, 14.057], [3.183, 3.674, 14.752], [3.182, 3.676, 11.41], [0.006, 1.842, 17.365], [-0.019, 1.827, 19.332], [1.577, 0.924, 20.04], [1.599, 0.897, 16.777], [0.001, 1.837, 22.682], [0.0, 1.837, 24.628], [1.591, 0.923, 25.322], [1.578, 0.928, 22.004], [-1.589, 4.58, 17.416], [-1.595, 4.589, 19.363], [0.006, 3.663, 20.041], [0.001, 3.69, 16.782], [-1.579, 4.599, 22.668], [-1.584, 4.595, 24.633], [0.001, 3.669, 25.328], [0.004, 3.658, 22.004], [3.181, 1.847, 17.424], [3.19, 1.834, 19.388], [4.775, 0.914, 20.037], [4.771, 0.895, 16.787], [3.192, 1.821, 22.666], [3.185, 1.83, 24.629], [4.776, 0.923, 25.331], [4.796, 0.93, 21.984], [1.593, 4.573, 17.416], [1.592, 4.603, 19.363], [3.174, 3.677, 20.057], [3.185, 3.687, 16.724], [1.582, 4.608, 22.672], [1.586, 4.597, 24.635], [3.183, 3.67, 25.293], [3.182, 3.675, 22.016], [0.007, 1.845, 27.927], [-0.021, 1.828, 29.881], [1.591, 0.917, 30.532], [1.58, 0.91, 27.279], [-1.588, 4.584, 27.905], [-1.606, 4.584, 29.852], [0.005, 3.681, 30.532], [0.002, 3.67, 27.285], [3.183, 1.844, 27.913], [3.19, 1.846, 29.878], [4.758, 0.909, 30.542], [4.793, 0.908, 27.289], [1.593, 4.578, 27.906], [1.6, 4.603, 29.854], [3.171, 3.679, 30.58], [3.185, 3.687, 27.251]]}, "run_times": ["r²SCAN+rVV10 relaxation of a strained layer in VASP, 2 runs (32 atoms): 1,926 to 3,045 s each on 16 vCPUs (AMD EPYC, Intel Xeon).", "r²SCAN and HSE06 levels of a strained layer in VASP, 2 runs (32 atoms): 2,232 to 3,660 s each on 16 vCPUs (AMD EPYC, Intel Xeon).", "r²SCAN levels of a strained layer, without and with spin–orbit coupling, in VASP, 2 runs (32 atoms): 618 to 1,194 s each on 16 vCPUs (AMD EPYC).", "r²SCAN relaxation of the superlattice in VASP, 2 runs (96 atoms): 1,243 to 1,991 s each on 60 vCPUs (AMD EPYC, Intel Xeon)."]}